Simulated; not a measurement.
{"formula": "Tl2PdSe2", "space_group": "Pbam", "property": "relaxed structure and formation energy", "method": {"name": "r²SCAN+rVV10", "program": "our DFT code", "known_error": "On compounds with a large volume per atom in our tests, it missed measured formation enthalpies by 0.06 eV per atom and volumes by 1.7% on average. Its competing phases and elements may have used any of our builds. Put on one zero, their energies agreed within 0.13 meV per atom in nine of ten, but about one magnetic run in fifty ended in another state."}, "notes": ["A learned potential took the relaxation's first steps, and DFT finished it. No distortion of lower symmetry was looked for, except any that an order of spins or orbitals brings, so the crystal may be unstable against one.", "The values with spin–orbit coupling rest on a further run, with no atom moved. All the others leave it out. In our tests on six compounds, our DFT code and VASP differed by 0.01 eV per atom on average in the coupling's effect on the formation energy.", "The hull is built from a list of measured and predicted phases of these elements, in the same method. Most of those were relaxed by a learned potential and then loosely by DFT, which in a few left the potential's cell as it was.", "In our tests the cohesive energies of 22 transition metals missed by 0.4 eV per atom on average, and a compound carries its elements' errors in proportion.", "Without spin–orbit coupling, which lowers free atoms of Tl, Pb, Bi and Po, the cohesive energy is too high.", "Our list of phases has no other structure of this formula, so none was compared."], "caution": "Some of these results are doubtful; see the notes after them.", "values": {"formation_energy_eV_per_atom": -0.433, "energy_above_hull_meV_per_atom": 0, "cohesive_energy_eV_per_atom": 3.34, "band_gap_eV": 0.0, "states_at_fermi_level_per_eV_per_atom": 0.08, "unenhanced_sommerfeld_coefficient_mJ_per_K2_per_mol_of_atoms": 0.19, "density_g_per_cm3": 8.82, "volume_Å3_per_atom": 25.36, "magnetic_order": "none", "formation_energy_with_spin_orbit_eV_per_atom": -0.386, "band_gap_with_spin_orbit_eV": 0.0, "states_at_fermi_level_with_spin_orbit_per_eV_per_atom": 0.12, "dimensions_of_bonding": 3, "is_polar": false, "nearest_neighbours_Å": {"Pd–Se": 2.49, "Tl–Pd": 2.91}, "neighbours": {"Tl": "1 Pd at 2.91 Å, 4 Se (2 at 3.24 and 2 at 3.27 Å) and 5 Tl (2 at 3.69 and 3 at 3.74 Å) [2 more Se at 3.75 Å]", "Pd": "4 Se at 2.49 Å and 2 Tl at 2.91 Å [PdSe₄ square, angles 84 to 96°]", "Se": "2 Pd at 2.49 Å (96° apart) and 4 Tl (2 at 3.24 and 2 at 3.27 Å)"}, "shortest_distances_of_other_pairs_Å": {"Pd–Pd": 3.69}, "lowest_mixture_of_other_formulas": [{"formula": "Tl2Se", "space_group": "P3", "share_of_atoms": 0.436, "formation_energy_eV_per_atom": -0.424, "structure_is_by_analogy": true}, {"formula": "TlPd2Se3", "space_group": "P-3m1", "share_of_atoms": 0.436, "formation_energy_eV_per_atom": -0.445, "structure_is_from": "the Materials Project"}, {"formula": "Pd3Tl2Se2", "space_group": "R-3m", "share_of_atoms": 0.127, "formation_energy_eV_per_atom": -0.397, "structure_is_from": "the Materials Project"}], "energy_above_that_mixture_meV_per_atom": -4}, "structure": {"cell": {"a": 6.035, "b": 11.373, "c": 3.695}, "sites": [["Tl", "4g", 0.1131, 0.347, 0], ["Pd", "2a", 0, 0, 0], ["Se", "4h", 0.1795, 0.1124, 0.5]], "relaxed_in": "r²SCAN+rVV10", "before_relaxation": {"source": "a calculated one from the Materials Project", "space_group": "Pbam", "cell": {"a": 6.156, "b": 11.474, "c": 3.707}, "sites": [["Tl", "4g", 0.1115, 0.347, 0], ["Pd", "2a", 0, 0, 0], ["Se", "4h", 0.1778, 0.1104, 0.5]]}}, "notes_on_the_results": {"notes": ["The states at the Fermi level are averaged over about 0.1 eV. Its bands overlap so little that this average may be what gives it most of them, so they and the Sommerfeld coefficient are only rough.", "Through its 4 Se, Tl shares edges with 4 Tl and 2 Pd, and corners with 4 Tl (Tl–Se–Tl 108°) and 4 Pd. Through its 4 Se, Pd shares edges with 4 Tl and 2 Pd, and corners with 8 Tl.", "The formation energy is relative to hcp Tl, fcc Pd (ferromagnetic in r²SCAN+rVV10, unlike the real metal; the moments lower that metal by about 10 meV per Pd atom) and trigonal Se.", "The relaxed crystal is itself among the listed phases, one from the Materials Project, and the Materials Project or the COD lists a sample in its space group.", "No lower state came from starting with parallel spins.", "It has no gap, as the valence and conduction bands overlap, by at least 0.16 eV.", "With spin–orbit coupling it has no gap, as the valence and conduction bands overlap by at least 0.24 eV. Without it there is none, as they overlap by at least 0.16 eV. The two overlaps come from different k-points, so a change in them needn't all be the coupling's.", "Its bands, in r²SCAN+rVV10, touch or overlap only slightly, and that functional can close a real gap."]}, "run_times": {"relaxation_and_ground_state": ["Our DFT code, r²SCAN+rVV10 single point, 2 runs (10 atoms): 11 s (150 k-points, light settings) and 20 s (32 k-points, spin-polarised) on 4 vCPUs (AMD EPYC).", "Our DFT code, r²SCAN+rVV10 single point, 2 runs (10 atoms, 150 k-points, spin-polarised, light settings): 8 s each on 16 vCPUs (AMD EPYC).", "Our DFT code, r²SCAN+rVV10 relaxation, 2 runs (10 atoms): 13 s (360 k-points, 2 steps) and 21 s (150 k-points, 6 steps) on 16 vCPUs (AMD EPYC).", "Our DFT code, r²SCAN+rVV10 single point with band energies, 3 runs (10 atoms, 192 k-points): from 9 s (bands at 21 k-points) to 19 s (bands at 536 k-points) on 16 vCPUs (AMD EPYC), summing to 44 s.", "Our DFT code, r²SCAN+rVV10 single point with band energies (10 atoms, 192 k-points, bands at 10 k-points): 23 s on 4 vCPUs (AMD EPYC).", "Our DFT code, r²SCAN+rVV10 single point with density of states (10 atoms, 72 k-points, 576-point k-mesh for the density of states): 14 s on 16 vCPUs (AMD EPYC).", "Our DFT code, r²SCAN+rVV10+SOC single point with density of states (10 atoms, 72 k-points, 576-point k-mesh for the density of states): 32 s on 16 vCPUs (AMD EPYC).", "Our DFT code, r²SCAN+rVV10+SOC single point with band energies (10 atoms, 72 k-points, bands at 14 k-points): 20 s on 16 vCPUs (AMD EPYC).", "Together these used 46 vCPU-minutes."]}}